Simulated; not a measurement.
{"formula": "Sr2Ru3O8", "space_group": "C2/m", "property": "electric field gradients and quadrupole couplings", "method": {"name": "r²SCAN", "program": "dft", "known_error": "In our tests on 74 crystals, none a known magnet or with a U, 83 quadrupole couplings lay typically 10% from the measured ones, but small ones can be far off, and in four salts with nearly degenerate d orbitals Fe's Mössbauer splittings were mostly 1.6 to 3 times too large."}, "notes": ["The gradients are for atoms at rest. Vzz is the tensor's principal value of largest size. A coupling is the size of eQVzz/h, for the isotope's tabulated quadrupole moment Q (Stone, IAEA, INDC(NDS)-0833, 2021). A site's number counts its element's sites in the structure's order.", "The gradients are those of the magnetic state, whose order, uneven filling of the orbitals or slight distortion can give a site a gradient or an asymmetry that the structure's symmetry forbids. Where it makes a site's atoms differ, the largest is given. An NQR line leaves out the hyperfine field of that order, which would split it.", "The remaining notes are on the crystal's structure and ground state.", "r²SCAN can choose the wrong magnetic order, or give one to a crystal that really has none."], "caution": "Some of these results are doubtful; see the notes after them.", "structure": {"cell": {"a": 11.507, "b": 6.345, "c": 5.272, "beta": 110.9}, "sites": [["Sr", "4i", 0.2804, 0, 0.8296], ["Ru", "2a", 0, 0, 0], ["Ru", "4h", 0, 0.2569, 0.5], ["O", "4i", 0.0929, 0, 0.4059], ["O", "4i", 0.3993, 0, 0.529], ["O", "8j", 0.0982, 0.2154, 0.8869]], "relaxed_in": "r²SCAN", "starting_structure": "a calculated one, made by putting other elements into a structure from the Materials Project or the Crystallography Open Database and relaxing it with the learned potential PET-OMat"}, "values": {"sites": {"Sr": {"Vzz_1e21_V_per_m2": -5.44, "asymmetry": 0.5, "isotope": "87Sr", "quadrupole_coupling_size_MHz": 40.1, "highest_NQR_line_MHz": 6.55}, "Ru1": {"Vzz_1e21_V_per_m2": 18.0, "asymmetry": 0.26, "isotope": "101Ru", "quadrupole_coupling_size_MHz": 200, "highest_NQR_line_MHz": 59.3}, "Ru2": {"Vzz_1e21_V_per_m2": 11.1, "asymmetry": 0.04, "isotope": "101Ru", "quadrupole_coupling_size_MHz": 123, "highest_NQR_line_MHz": 37.0}, "O1": {"Vzz_1e21_V_per_m2": -3.04, "asymmetry": 0.32, "Vzz_axis": "at 68° to its shortest bond (to Ru)", "isotope": "17O", "quadrupole_coupling_size_MHz": 1.88, "highest_NQR_line_MHz": 0.554}, "O2": {"Vzz_1e21_V_per_m2": 5.2, "asymmetry": 0.26, "Vzz_axis": "along b", "isotope": "17O", "quadrupole_coupling_size_MHz": 3.22, "highest_NQR_line_MHz": 0.953}, "O3": {"Vzz_1e21_V_per_m2": 4.54, "asymmetry": 0.96, "Vzz_axis": "at 38° to its shortest bond (to Ru)", "isotope": "17O", "quadrupole_coupling_size_MHz": 2.81, "highest_NQR_line_MHz": 0.748}}}, "ground_state": {"method": "r²SCAN", "program": "dft", "energy_above_hull_meV_per_atom": 39, "magnetic_order": "antiferromagnetic"}, "notes_on_the_results": {"notes": ["By Löwdin's projections, O1's p orbital along the axis of Vzz holds 1.68 electrons, and the two across it 1.62 each on average; O2's p orbital along the axis of Vzz holds 1.54 electrons, and the two across it 1.67 each on average; O3's p orbital along the axis of Vzz holds 1.57 electrons, and the two across it 1.67 each on average. These counts move charge from anions to cations, so they compare only between sites with like neighbours, and to about 0.03 electron. In our tests an imbalance of under 0.2 electron followed the gradient poorly.", "Where the asymmetry is near 1, Vzz's sign and axis say little.", "The remaining notes are on the crystal's structure and ground state.", "Without a U, the gap in r²SCAN of a compound with moments on an open d shell can be several times too narrow.", "The ground state leaves out spin–orbit coupling, which is strong on Ru, and can change or remove the moments, and with them the order and any gap."]}, "run_times": {"this_property": ["r²SCAN single point with electric field gradients (26 atoms, 120 k-points, spin-polarised): 67 s on 16 vCPUs (AMD EPYC).", "r²SCAN single point (26 atoms, 120 k-points, spin-polarised): 75 s on 16 vCPUs (AMD EPYC).", "Together these used 38 vCPU-minutes."]}}